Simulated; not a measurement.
{"material": "amorphous SiO₂/largely crystalline HfO₂ with an oxide layer of 50% Dy and 50% Ga", "family": "dipole layers between amorphous silica and largely crystalline hafnia", "design": {"dopant": "Ga", "codopant": "Dy", "share": 50}, "added_cations_1e14_per_cm2": {"Dy": 3.63, "Ga": 3.63}, "method": "Learned potentials made this structure. NEP89 quenched the two films, and PET-MAD relaxed them, and then, with every mass set to 25 u, melted the middle of the stack at 5000 K, held it at 3200 K for 4.5 ps, cooled it to 1400 K in 9 ps and then to 100 K, and relaxed it. r²SCAN in our DFT code at 500 eV (PAW, Γ point, dipole correction) then relaxed it for up to 12 steps, towards 0.12 eV/Å. Atoms tagged 0 stayed where the potentials put them, and those tagged 2 moved as one body. The undoped stacks' and crystalline oxides' values were calculated beforehand in our DFT code, with the same PAW files. A threshold shift is the vacuum step of a blank, which is the same stack with a layer of HfO₂, less this stack's. The learned potential is poor for open 4f shells, so it melted Y in place of Dy, and only the DFT relaxation tells the two apart. There Dy is trivalent, with its 4f electrons held in the core, so their levels are left out of the gap.", "check_against_measurements": "This method missed its check: for six elements, differences between mean shifts were 0.32 V off, where 0.25 was allowed and predicting no change gives 0.44. That supports a large change's direction, and not its size. The other quantities are unchecked. Measured with Dy alone, in other stacks: about −0.25 V from a 1 nm cap, of which an unknown share reached the interface (Van Elshocht et al., Journal of Vacuum Science and Technology B 27, 209, 2009). No measured shift was compared for Ga.", "limits": "There is no silicon channel, gate metal or fixed charge, and the layer was put at the interface by hand. The potentials have no explicit long-range electrostatics. PET-MAD's energies favour large dipoles more than r²SCAN's do, so it probably exaggerates differences between layers. The slab's free faces can set its gap. The melt's height is fixed by an assumed volume for each oxide, which the added thickness mostly repeats.", "note": "This is one small glass. Its step scatters from glass to glass by 0.6 to 1.2 V, depending on the layer, so only the mean of many is a prediction. A state's shares are as our DFT code divides it among the atoms, and another division would give other shares.", "caution": "Some of these results are doubtful; see the notes after them.", "zero_of_the_shifts": "The blank only adds HfO₂ to HfO₂, which should shift nothing, yet its vacuum step lies 0.26 ± 0.05 V from that of the stack with no layer, for an unknown cause. So the zero of these shifts is unsure by about that much, and those from the blank were mostly more negative than the measured ones. This layer's mean shift is negative from the blank and positive from the stack with no layer, so the calculation doesn't show which way it moves a threshold.", "threshold_shift_of_all_cells_V": {"mean": -0.204, "standard_error": 0.069, "cells": 127, "mean_from_the_stack_with_no_layer": 0.061}, "r2SCAN": {"vacuum_step_hafnia_less_silica_eV": -0.329, "slab_gap_eV": 3.612, "highest_filled_state_shares": {"Si": 0.0, "O": 0.95, "Hf": 0.05, "Dy": 0.0, "Ga": 0.0}, "lowest_empty_state_shares": {"Si": 0.06, "O": 0.61, "Hf": 0.08, "Dy": 0.09, "Ga": 0.17}, "threshold_shift_V": -1.287, "largest_force_left_eV_per_angstrom": 0.1, "dopants": {"Dy": {"effective_coordination_number": 4.69, "oxygen_bond_angstrom": 2.244, "share_of_its_oxygens_on_Si": 0.45, "share_of_its_oxygens_on_Hf": 0.6}, "Ga": {"effective_coordination_number": 4.43, "oxygen_bond_angstrom": 1.914, "share_of_its_oxygens_on_Si": 0.38, "share_of_its_oxygens_on_Hf": 0.5}}, "Si_O_Si_bridges": 43, "oxygens_on_one_Si": 10, "O_O_bonds": 0}, "structure_from_the_learned_potentials": {"cell_angstrom": [10.5, 10.5, 29.0], "elements": "Si O Si O O O O O O Si O O O O Si Si O Si O Si O O O O Si O Si Si O O Si O O Si Si Si O O O Si O Si O O O Si Si Si Si O O O O O O O O O O O Si Si O O Si O O Si O O O O Hf O O O O O O O O O O O Hf Hf Hf O Hf O O O O O Hf Hf O O Hf O Hf O O O Hf O O O O Hf Hf O O Hf O O O O Hf Hf O O Hf Hf O O Hf O O Hf O O O Hf Hf O O O Hf O Hf O Hf O Dy Ga Ga O O Dy O O Ga Ga O O Dy O O O O Dy O O", "tags": "11101010110010101110000110000110000010011010110111100110111000100001110011112122211211121222111221212222121122212221211121121112211112211221222211111111111111111111", "positions_angstrom": [[4.256, 8.545, 11.97], [0.028, 1.17, 10.632], [1.017, 6.56, 13.59], [9.895, 1.526, 6.277], [6.518, 2.737, 12.626], [2.95, 8.216, 5.555], [10.491, 7.721, 14.12], [3.954, 6.67, 8.98], [9.083, 2.69, 12.274], [10.158, 1.473, 12.225], [7.539, 0.433, 5.508], [5.524, 9.154, 5.48], [1.307, 7.04, 12.013], [8.316, 4.594, 7.92], [6.792, 8.782, 10.718], [4.426, 3.384, 8.803], [5.884, 0.611, 14.073], [7.225, 4.486, 9.087], [2.162, 2.417, 10.519], [0.412, 2.685, 6.82], [1.203, 8.597, 7.466], [1.874, 0.763, 8.444], [1.94, 2.366, 6.403], [7.298, 5.903, 9.868], [8.12, 6.193, 11.217], [10.326, 4.081, 6.255], [7.068, 9.426, 5.95], [8.041, 10.284, 8.55], [0.317, 2.795, 8.449], [5.985, 8.083, 9.557], [3.388, 2.82, 11.49], [9.375, 7.399, 7.5], [2.1, 6.208, 7.049], [9.219, 7.242, 5.883], [4.06, 9.236, 6.209], [2.875, 1.327, 7.254], [0.939, 1.887, 13.194], [3.12, 4.274, 8.474], [8.546, 5.795, 5.558], [7.726, 3.449, 11.85], [4.586, 7.0, 12.189], [1.636, 7.568, 6.276], [7.776, 7.775, 11.599], [5.764, 4.244, 8.449], [7.58, 3.372, 10.234], [5.328, 2.009, 13.452], [8.265, 1.59, 6.385], [4.419, 8.173, 9.174], [0.551, 6.776, 10.62], [4.538, 3.242, 10.418], [7.675, 10.008, 10.106], [0.289, 7.352, 5.35], [3.415, 0.221, 6.21], [9.689, 5.977, 10.986], [3.653, 8.834, 10.451], [9.588, 9.929, 8.214], [4.739, 6.357, 15.662], [5.772, 9.379, 11.826], [9.329, 8.747, 17.904], [7.849, 1.303, 7.964], [10.303, 8.498, 8.264], [2.657, 5.803, 8.524], [1.475, 5.92, 9.618], [7.112, 9.356, 7.582], [8.732, 4.411, 6.376], [4.313, 8.902, 7.76], [8.168, 8.371, 5.348], [1.066, 1.767, 9.506], [9.652, 0.119, 12.978], [0.069, 8.11, 9.815], [4.19, 2.051, 7.9], [7.878, 3.098, 5.884], [4.077, 10.004, 17.992], [0.534, 5.014, 13.691], [0.78, 6.026, 19.943], [9.522, 6.302, 17.947], [0.723, 4.352, 23.65], [7.574, 1.103, 19.734], [4.224, 4.353, 23.651], [0.724, 9.602, 23.651], [9.476, 1.943, 21.641], [3.946, 3.269, 19.548], [5.855, 8.498, 14.301], [7.724, 9.601, 23.65], [2.899, 7.093, 16.353], [9.661, 7.622, 16.157], [5.954, 7.618, 19.642], [4.225, 9.601, 23.651], [2.592, 7.246, 19.541], [5.975, 9.919, 21.831], [5.973, 1.946, 21.642], [9.475, 9.918, 21.83], [7.778, 8.667, 19.899], [2.232, 3.33, 15.632], [6.327, 7.786, 16.171], [2.474, 8.451, 23.222], [4.221, 7.161, 23.588], [2.763, 5.947, 17.964], [9.475, 3.202, 23.224], [0.954, 3.102, 19.117], [4.225, 5.786, 22.121], [7.726, 4.352, 23.652], [7.727, 7.16, 23.591], [4.226, 1.912, 23.598], [9.516, 7.475, 19.592], [2.474, 4.67, 21.832], [4.25, 0.678, 19.884], [2.321, 0.648, 17.97], [9.475, 4.666, 21.828], [5.975, 3.201, 23.224], [9.475, 8.45, 23.222], [9.135, 3.76, 18.334], [0.724, 7.16, 23.595], [4.226, 0.539, 22.125], [2.469, 7.197, 21.637], [4.301, 6.248, 20.114], [0.725, 1.911, 23.597], [4.241, 8.66, 19.494], [7.666, 5.224, 18.011], [0.663, 9.914, 18.135], [2.476, 1.949, 21.643], [4.27, 8.868, 16.233], [9.592, 2.14, 19.419], [2.474, 3.203, 23.226], [6.288, 9.4, 17.792], [0.738, 8.564, 19.661], [2.487, 1.946, 19.576], [5.976, 4.669, 21.833], [5.975, 7.194, 21.639], [5.587, 2.281, 19.227], [9.476, 0.708, 18.046], [0.908, 6.546, 16.29], [7.748, 6.029, 19.925], [7.726, 0.536, 22.124], [0.724, 5.788, 22.121], [7.869, 6.375, 16.117], [6.12, 6.672, 17.939], [7.725, 1.91, 23.593], [0.726, 0.538, 22.124], [2.42, 8.548, 17.818], [7.727, 5.785, 22.122], [9.478, 7.194, 21.639], [5.974, 8.451, 23.221], [2.476, 9.922, 21.834], [4.371, 5.541, 13.725], [3.68, 2.17, 15.898], [7.91, 10.052, 18.582], [4.113, 1.671, 12.392], [7.67, 5.044, 12.295], [1.225, 10.095, 14.189], [0.682, 0.745, 20.016], [0.536, 9.486, 16.08], [4.48, 9.816, 14.569], [1.589, 3.535, 13.913], [6.468, 3.692, 18.246], [3.132, 0.57, 15.06], [0.731, 4.919, 17.946], [3.35, 9.285, 13.108], [4.827, 3.032, 14.606], [2.526, 6.658, 14.273], [4.727, 1.508, 17.374], [7.584, 9.62, 13.63], [2.967, 3.974, 12.58], [8.1, 8.861, 15.483]]}, "structure_after_r2SCAN": {"cell_angstrom": [10.5, 10.5, 29.0], "elements": "Si O Si O O O O O O Si O O O O Si Si O Si O Si O O O O Si O Si Si O O Si O O Si Si Si O O O Si O Si O O O Si Si Si Si O O O O O O O O O O O Si Si O O Si O O Si O O O O Hf O O O O O O O O O O O Hf Hf Hf O Hf O O O O O Hf Hf O O Hf O Hf O O O Hf O O O O Hf Hf O O Hf O O O O Hf Hf O O Hf Hf O O Hf O O Hf O O O Hf Hf O O O Hf O Hf O Hf O Dy Ga Ga O O Dy O O Ga Ga O O Dy O O O O Dy O O", "tags": "11101010110010101110000110000110000010011010110111100110111000100001110011112122211211121222111221212222121122212221211121121112211112211221222211111111111111111111", "positions_angstrom": [[4.266, 8.544, 11.929], [0.014, 1.178, 10.602], [1.028, 6.547, 13.517], [9.895, 1.526, 6.277], [6.509, 2.752, 12.573], [2.95, 8.216, 5.555], [10.51, 7.737, 13.988], [3.954, 6.67, 8.98], [9.082, 2.701, 12.254], [10.158, 1.49, 12.19], [7.539, 0.433, 5.508], [5.524, 9.154, 5.48], [1.336, 7.005, 11.942], [8.316, 4.594, 7.92], [6.78, 8.79, 10.697], [4.426, 3.384, 8.803], [5.897, 0.654, 14.038], [7.222, 4.495, 9.084], [2.166, 2.409, 10.495], [0.412, 2.685, 6.82], [1.203, 8.597, 7.466], [1.874, 0.763, 8.444], [1.94, 2.366, 6.403], [7.276, 5.914, 9.857], [8.106, 6.206, 11.202], [10.326, 4.081, 6.255], [7.068, 9.426, 5.95], [8.041, 10.284, 8.55], [0.317, 2.795, 8.449], [5.986, 8.09, 9.531], [3.382, 2.813, 11.47], [9.375, 7.399, 7.5], [2.1, 6.208, 7.049], [9.219, 7.242, 5.883], [4.06, 9.236, 6.209], [2.875, 1.327, 7.254], [0.947, 1.904, 13.136], [3.12, 4.274, 8.474], [8.546, 5.795, 5.558], [7.731, 3.464, 11.833], [4.646, 7.006, 12.103], [1.636, 7.568, 6.276], [7.758, 7.784, 11.578], [5.764, 4.244, 8.449], [7.594, 3.386, 10.217], [5.324, 2.036, 13.411], [8.265, 1.59, 6.385], [4.418, 8.171, 9.168], [0.537, 6.76, 10.583], [4.541, 3.242, 10.41], [7.684, 10.008, 10.101], [0.289, 7.352, 5.35], [3.415, 0.221, 6.21], [9.669, 5.977, 10.947], [3.639, 8.842, 10.422], [9.588, 9.929, 8.214], [4.761, 6.395, 15.515], [5.75, 9.428, 11.764], [9.357, 8.806, 17.749], [7.849, 1.303, 7.964], [10.303, 8.498, 8.264], [2.657, 5.803, 8.524], [1.438, 5.901, 9.568], [7.112, 9.356, 7.582], [8.732, 4.411, 6.376], [4.313, 8.902, 7.76], [8.168, 8.371, 5.348], [1.064, 1.767, 9.497], [9.672, 0.125, 12.92], [0.067, 8.115, 9.809], [4.19, 2.051, 7.9], [7.878, 3.098, 5.884], [4.1, 10.055, 17.851], [0.505, 5.013, 13.618], [0.797, 6.075, 19.759], [9.537, 6.355, 17.766], [0.742, 4.413, 23.472], [7.605, 1.146, 19.564], [4.244, 4.413, 23.472], [0.744, 9.662, 23.472], [9.496, 2.003, 21.463], [3.983, 3.316, 19.368], [5.875, 8.542, 14.171], [7.744, 9.661, 23.472], [2.924, 7.134, 16.21], [9.686, 7.658, 16.013], [5.979, 7.665, 19.477], [4.245, 9.661, 23.472], [2.621, 7.293, 19.376], [5.995, 9.979, 21.652], [5.992, 2.006, 21.463], [9.495, 9.978, 21.652], [7.799, 8.724, 19.729], [2.223, 3.358, 15.57], [6.362, 7.817, 16.028], [2.493, 8.511, 23.043], [4.241, 7.221, 23.41], [2.788, 5.994, 17.802], [9.495, 3.262, 23.045], [0.973, 3.143, 18.928], [4.244, 5.846, 21.942], [7.746, 4.412, 23.473], [7.746, 7.22, 23.413], [4.246, 1.972, 23.419], [9.532, 7.519, 19.424], [2.494, 4.73, 21.654], [4.269, 0.731, 19.711], [2.352, 0.716, 17.788], [9.495, 4.726, 21.65], [5.994, 3.261, 23.046], [9.495, 8.51, 23.044], [9.166, 3.819, 18.178], [0.744, 7.22, 23.416], [4.246, 0.599, 21.947], [2.488, 7.257, 21.459], [4.326, 6.301, 19.931], [0.745, 1.971, 23.418], [4.27, 8.713, 19.338], [7.689, 5.263, 17.838], [0.694, 9.971, 17.999], [2.496, 2.009, 21.464], [4.29, 8.888, 16.104], [9.619, 2.191, 19.243], [2.494, 3.263, 23.047], [6.315, 9.449, 17.62], [0.746, 8.62, 19.505], [2.515, 2.017, 19.405], [5.996, 4.729, 21.654], [5.995, 7.254, 21.46], [5.625, 2.326, 19.082], [9.5, 0.771, 17.856], [0.936, 6.597, 16.131], [7.769, 6.073, 19.747], [7.746, 0.596, 21.945], [0.744, 5.848, 21.943], [7.889, 6.407, 15.934], [6.148, 6.712, 17.773], [7.744, 1.97, 23.414], [0.746, 0.599, 21.946], [2.436, 8.605, 17.672], [7.746, 5.846, 21.943], [9.498, 7.254, 21.461], [5.994, 8.511, 23.042], [2.495, 9.982, 21.655], [4.399, 5.527, 13.623], [3.66, 2.19, 15.822], [7.939, 10.102, 18.405], [4.116, 1.662, 12.354], [7.665, 5.056, 12.28], [1.256, 10.108, 14.063], [0.705, 0.795, 19.826], [0.57, 9.514, 15.935], [4.494, 9.85, 14.483], [1.575, 3.555, 13.862], [6.514, 3.722, 18.084], [3.145, 0.605, 14.945], [0.749, 4.968, 17.783], [3.344, 9.265, 13.058], [4.814, 3.08, 14.532], [2.552, 6.61, 14.156], [4.779, 1.534, 17.224], [7.597, 9.712, 13.544], [2.952, 3.976, 12.531], [8.122, 8.902, 15.356]]}, "notes_on_the_results": {"known_limit": "Where our DFT code holds a lanthanide's 4f shell in the core, it uses pslibrary's PAW files with an added f projector. That projector was set by agreement with VASP, so a repeat in VASP isn't wholly independent. "}, "run_times": ["melt and quench of 2 cells with the learned potential PET-MAD, 64 runs (164 atoms): 2,379 to 7,115 s each on 4 vCPUs (AMD EPYC, Intel Xeon).", "r²SCAN relaxation in our DFT code, 128 runs (164 atoms): 133 to 1,207 s each on 16 vCPUs (AMD EPYC, Intel Xeon).", "HSE06 single point in our DFT code, 4 runs (164 atoms): 446 to 975 s each on 16 vCPUs (AMD EPYC, Intel Xeon)."]}